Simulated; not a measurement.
{"formula": "Bi25VO40", "space_group": "C2", "property": "point defect", "of": {"defect": "O vacancy", "site": ["O", "4c", 0.14, 0.8945, 0.9939]}, "method": {"name": "DD-RSH-CAM supercell at one k-point, with the atoms held where r²SCAN left them after a search in PBEsol, and corrected for its size", "program": "VASP 6.6.1, with our DFT code for the band gap and the permittivities, and pydefect 0.10.1 for the correction", "known_error": "Seven anion vacancies' levels were 0.2 eV from measured ones on average."}, "notes": ["But for a few atoms, the crystal's cell is nearly 2 copies of a smaller one. The smaller cell's bands and phonon branches are folded into this one's zone, so a gap may be direct, or a state or mode lie at Γ, only by that folding.", "The remaining notes are on the crystal's structure and ground state.", "With spin–orbit coupling a gap in r²SCAN is usually too narrow, so it needn't be nearer the real one than the gap without."], "caution": "Some of these results are doubtful; see the notes after them.", "structure": {"cell": {"a": 14.591, "b": 10.28, "c": 14.561, "beta": 89.95}, "sites": [["Bi", "2a", 0, 0, 0], ["Bi", "4c", 0.0702, 1.0059, 0.2472], ["Bi", "4c", 0.0761, 0.506, 0.7533], ["Bi", "4c", 0.0766, 0.2041, 0.5995], ["Bi", "4c", 0.0862, 0.6898, 0.0953], ["Bi", "4c", 0.0908, 0.3279, 0.0825], ["Bi", "4c", 0.1026, 0.8454, 0.5762], ["Bi", "4c", 0.1479, 0.3484, 0.328], ["Bi", "4c", 0.1532, 0.8384, 0.8327], ["Bi", "4c", 0.1623, 0.1923, 0.8477], ["Bi", "4c", 0.1738, 0.703, 0.3463], ["Bi", "4c", 0.245, 0.0219, 0.0662], ["Bi", "4c", 0.2495, 0.0525, 0.4277], ["V", "2b", 0, 0.5268, 0.5], ["O", "4c", -0.002, 0.1382, 0.8864], ["O", "4c", 0.0002, 0.3245, 0.3027], ["O", "4c", 0.001, 0.6234, 0.5961], ["O", "4c", 0.001, 0.8415, 0.1821], ["O", "4c", 0.0546, 0.0336, 0.6859], ["O", "4c", 0.0547, 0.5334, 0.1936], ["O", "4c", 0.0963, 0.4299, 0.4989], ["O", "4c", 0.1211, 0.3839, 0.8674], ["O", "4c", 0.1239, 0.8899, 0.3647], ["O", "4c", 0.14, 0.8945, 0.9939], ["O", "4c", 0.1309, 0.1616, 0.3823], ["O", "4c", 0.1298, 0.6479, 0.8704], ["O", "4c", 0.1797, 0.1985, 0.0001], ["O", "4c", 0.1763, 0.2747, 0.1901], ["O", "4c", 0.1805, 0.7729, 0.6834], ["O", "4c", 0.1823, 0.5129, 0.0557], ["O", "4c", 0.1863, 0.2675, 0.6797], ["O", "4c", 0.1896, 1.0154, 0.5556], ["O", "4c", 0.1919, 0.757, 0.1784], ["O", "4c", 0.2002, 0.724, 0.4969]], "relaxed_in": "r²SCAN", "starting_structure": "a calculated one from the Materials Project"}, "values": {"host_band_gap_eV": 3.56, "stable_charges": [2, 0], "further_charges_may_be_stable": true, "transition_levels": [{"charges": "+2/0", "above_valence_band_eV": 3.15, "below_conduction_band_eV": 0.41}]}, "ground_state": {"method": "r²SCAN", "program": "our DFT code", "energy_above_hull_meV_per_atom": 3, "magnetic_order": "none"}, "notes_on_the_results": {"notes": ["Charges from +2 to 0 were calculated, in a supercell of 66 atoms whose images lie 8.9 Å apart. There, at one mean-value k-point, away from Γ, VASP relaxed nine defect structures with PBEsol, and then, with r²SCAN, the best at each charge that the defect held. A relaxation stops, often at its first step in the second functional, once it is predicted to gain under 4 meV more in the first or 8 meV in the second, and that gain is counted. One that runs out of steps may have up to 50 meV left. The size correction (after Kumagai and Oba) uses a static permittivity taken as 36 to 44 by axis. In our DFT code's perturbation theory with r²SCAN a polar vibration is too near zero in frequency to fix the permittivity, and that vibration is taken as real and very soft. Of three sites it is on the one that is lowest at a charge of +2, by 1.18 and 1.78 eV in PBEsol. Its other charges were started only there, and on another site its levels may differ. Of the 20 sites that O has, only three were calculated.", "VASP then ran DD-RSH-CAM on three of the defect's structures and on the perfect cell, with the atoms held. Those are the states that were stable in r²SCAN or might become so, and the hybrid hasn't tested any other charge. The valence-band top is the perfect cell's highest level, moved by r²SCAN's step from its k-point to the true top, and the gap of 3.6 eV is DD-RSH-CAM's by our DFT code. These values leave out spin–orbit coupling, which narrows the ground state's gap by 0.26 eV. DD-RSH-CAM's share of exact exchange falls from 100% at short range to 17% at long range, which is the inverse of the crystal's electronic permittivity, and is half way between at 0.4 Å. Where a band edge is made of d levels whose shell isn't full, DD-RSH-CAM's gap can be far too wide: by 1 to 3 eV in the monoxides from MnO to NiO (Liu et al., 2020, J. Phys.: Condens. Matter 32, 015502). In our tests it is 0.7 eV too wide in TiO₂, whose shell is empty, and in LiCoO₂, whose cobalt has no moment, it is 6.5 eV where HSE06 gives 4.2.", "As the Fermi level rises through the gap, the defect's charge goes from +2 to 0. (+2/0) lies 3.15 eV above the valence-band top and 0.41 eV below the conduction-band bottom. It takes more than one electron at once (negative U), and there the charge +1 lies 0.38 eV higher by a hydrogen-like estimate. No negative state was found to be stable in the gap.", "Counting from the valence-band top, the study from r²SCAN's energies, in HSE06's gap of 3.0 eV, has (+2/0) at 2.61 eV. That puts (+2/0) 0.35 eV below HSE06's conduction-band bottom.", "At a charge of +2, its 4 nearest Bi (at first 2.27 to 2.69 Å away) move by up to 0.3 Å outwards and 0.1 Å inwards. At a charge of 0, its 4 nearest Bi (at first 2.27 to 2.69 Å away) move about 0.1 Å outwards.", "At a charge of +2, DD-RSH-CAM leaves a force of 1.0 eV/Å, net of any in the perfect cell, on an atom, so that state might gain up to some tenths of an eV by relaxing.", "No run was made at a negative charge, since the search stops where PBEsol shows no level of the defect's own for more electrons, so such a state isn't ruled out.", "The remaining notes are on the crystal's structure and ground state.", "The ground state's band edges weren't searched for again with spin–orbit coupling, so its gap with that may be too wide.", "Without spin–orbit coupling, a wide gap in r²SCAN of an oxide of Bi is typically within about 10% of the measured edge of absorption."]}, "run_times": {"this_property": ["Our DFT code, r²SCAN DFPT permittivity and Born charges with their ground state (66 atoms, 18 k-points, further k-points of its own for the field's response): 1.8 min on 16 vCPUs (AMD EPYC).", "Our DFT code, RPA@r²SCAN dielectric matrix at one q-point with its ground state (66 atoms, 1 k-point, 4,555 empty bands, 100 eV screening cutoff): 7.7 min on 16 vCPUs (AMD EPYC).", "Our DFT code, DD-RSH-CAM single point (66 atoms, 4 k-points): 4.2 min on 32 vCPUs (AMD EPYC).", "Our DFT code, DD-RSH-CAM's screened stand-in single point with band energies (66 atoms, 4 k-points, bands at 1 k-point): 5.9 min on 32 vCPUs (AMD EPYC).", "Our DFT code, r²SCAN single point (66 atoms, 16 k-points): 20 s on 16 vCPUs (AMD EPYC).", "Our DFT code, r²SCAN single point (66 atoms, 48 k-points): 5 s on one H100 GPU.", "Our DFT code, HSE06 single point with band energies (66 atoms, 4 k-points, bands at 1 k-point): 5.6 min on 32 vCPUs (AMD EPYC).", "Our DFT code, r²SCAN single point with band energies (66 atoms, 18 k-points, bands at 4 k-points): 2.5 min on 4 vCPUs (Intel Xeon 6975P-C).", "Our DFT code, r²SCAN DFPT Γ-point phonons, permittivity and Born charges with their ground state (66 atoms, 18 k-points, further k-points of its own for the field's response): 41 min on 16 vCPUs (AMD EPYC).", "pydefect, finite-size charge corrections, 12 runs: 2 to 6 s each on 4 vCPUs, summing to 33 s.", "Its runs, timed or not, include those on the perfect crystal, and the semilocal search for the defect's structures."]}}